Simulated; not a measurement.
{"formula": "C10H12O4N2", "space_group": "P-1", "property": "orbital make-up of the electronic states", "method": {"name": "r²SCAN+rVV10, with Löwdin's projections of the states", "program": "our DFT code", "known_error": "In our tests on 61 crystals, our DFT code and VASP agreed within 0.05 eV on a centre and 1 point on a share nine times in ten, but another choice of orbitals often changes a share by 10 to 60% of itself, and typically moves a centre by 0.1 eV, or by 0.3 for an early metal's d and 0.7 for a metal's p."}, "notes": ["Our DFT code projects the states on free atoms' orbitals, made orthogonal by Löwdin's method, and our own script averages over energy, so counts and shares are approximate.", "A shell's centre is the mean energy of the middle 80% of its filled states, over all its element's atoms, and its marks are the means around their 10% and 90% points. Its count includes its share of the bonds, so a formally empty shell has one too.", "What a shell has below the lowest energy that is counted, as in the 2s bands of N, O and F, is left out, so its count can be short.", "Energies are from the valence-band top, and states are counted down to −12 eV. A shell may have gaps between its marks, so its centre is a mean and needn't be a level. Weight in a distant band can pull a mark far out, and the centre too.", "The shares of the highest filled and the lowest empty state are means over any states that are degenerate with them. Those within 0.3 eV can differ, since a flatter band nearby can outweigh that state.", "The rest of the states lies in shells that aren't named, such as most elements' outer s, or in no orbital, as between the atoms.", "The remaining notes are on the crystal's structure and ground state.", "In a crystal of molecules, the gap in r²SCAN+rVV10 was typically 35 to 45% narrower than by G₀W₀ in our tests."], "structure": {"cell": {"a": 4.862, "b": 6.234, "c": 7.993, "alpha": 82.6, "beta": 80.4, "gamma": 89.22}, "sites": [["C", "2i", 0.0203, 0.1946, 0.1224], ["C", "2i", 0.0732, 0.2978, 0.5784], ["C", "2i", 0.16, 0.5936, 0.3489], ["C", "2i", 0.1617, 0.0838, 0.66], ["C", "2i", 0.2327, 0.3936, 0.4267], ["H", "2i", 0.2292, -0.0246, 0.5638], ["H", "2i", 0.2367, 0.4287, 0.9586], ["H", "2i", 0.2844, 0.6655, 0.2303], ["H", "2i", 0.334, 0.1024, 0.7293], ["H", "2i", 0.4155, 0.3122, 0.3678], ["H", "2i", 0.4384, 0.2297, 0.0514], ["O", "2i", 0.0724, 0.013, 0.2218], ["O", "2i", 0.215, 0.7283, 0.8743], ["N", "2i", 0.2509, 0.2757, 0.0192]], "relaxed_in": "r²SCAN+rVV10", "starting_structure": "a measured one from the Crystallography Open Database"}, "values": {"filled_shells": {"C 2p": {"electrons_per_atom": 2.6, "centre_eV": -4.94, "lower_mark_eV": -9.2, "upper_mark_eV": -0.9}, "H 1s": {"electrons_per_atom": 0.6, "centre_eV": -6.11, "lower_mark_eV": -9.7, "upper_mark_eV": -2.4}, "O 2p": {"electrons_per_atom": 4.5, "centre_eV": -3.99, "lower_mark_eV": -8.3, "upper_mark_eV": -1.4}, "N 2p": {"electrons_per_atom": 4.1, "centre_eV": -5.29, "lower_mark_eV": -9.3, "upper_mark_eV": -1.2}}, "shares_within_0.3_eV_of_the_valence_band_top_percent": {"C 2p": 85, "H 1s": 8, "O 2p": 4, "N 2p": 3, "the rest": 1}, "shares_within_0.3_eV_of_the_conduction_band_bottom_percent": {"C 2p": 87, "H 1s": 4, "O 2p": 1, "the rest": 7}, "shares_of_the_highest_filled_state_percent": {"C 2p": 85, "H 1s": 7, "N 2p": 5, "O 2p": 2, "the rest": 1}, "shares_of_the_lowest_empty_state_percent": {"C 2p": 85, "H 1s": 7, "O 2p": 1, "the rest": 8}}, "ground_state": {"method": "r²SCAN+rVV10", "program": "our DFT code", "energy_above_hull_meV_per_atom": 154, "magnetic_order": "none"}, "notes_on_the_results": {"notes": ["The remaining notes are on the crystal's structure and ground state.", "Its volume ends 8% smaller than in the measured structure from which it began. The calculation leaves out thermal and zero-point expansion."]}, "run_times": {"this_property": ["Our DFT code, r²SCAN+rVV10 single point with density of states (28 atoms, 96 k-points, 756-point k-mesh for the density of states): 38 s on 16 vCPUs (AMD EPYC)."]}}